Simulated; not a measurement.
{"material": "amorphous SiO₂/largely crystalline HfO₂ with an oxide layer of Li, at 3.6×10¹⁴ cations/cm²", "family": "thinner and thicker dipole layers between amorphous silica and largely crystalline hafnia", "design": {"dopant": "Li", "codopant": null, "share": 50, "cations": 4}, "added_cations_1e14_per_cm2": {"Li": 3.63}, "method": "Learned potentials made this structure. NEP89 quenched the two films, and PET-MAD relaxed them, and then, with every mass set to 25 u, melted the middle of the stack at 5000 K, held it at 3200 K for 4.5 ps, cooled it to 1400 K in 9 ps and then to 100 K, and relaxed it. r²SCAN at 500 eV (PAW, Γ point, dipole correction) then relaxed it for up to 12 steps, towards 0.12 eV/Å. Atoms tagged 0 stayed where the potentials put them, and those tagged 2 moved as one body. The undoped stacks' and crystalline oxides' values were calculated beforehand in the DFT code, with the same PAW files. A threshold shift is the vacuum step of a blank, which is the same stack with a layer of HfO₂, less this stack's. The blank's layer has as many cations as this one. What HSE06 adds to the blank is taken from a blank with eight. No cell was tested for whether bonds still join the silica to the hafnia.", "check_against_measurements": "At this dose the method failed its check. With La, Al and Y, mean shifts from the blank were 0.165 V off, where predicting no shift gives 0.166, though the three came out in the measured order. From the stack with no layer, which wasn't the check's zero, they were 0.05 V off. The measured values were interpolated or scaled from other doses, and the other elements and quantities are unchecked at this one. No measured shift was compared for Li.", "limits": "There is no silicon channel, gate metal or fixed charge, and the layer was put at the interface by hand. The potentials have no explicit long-range electrostatics. PET-MAD's energies favour large dipoles more than r²SCAN's do, so it probably exaggerates differences between layers. The slab's free faces can set its gap. The melt's height is fixed by an assumed volume for each oxide, which the added thickness mostly repeats.", "note": "This is one small glass. Its step scatters from glass to glass by 0.6 to 1.2 V, depending on the layer, so only the mean of many is a prediction. A state's shares are as the DFT code divides it among the atoms, and another division would give other shares.", "zero_of_the_shifts": "The blank only adds HfO₂ to HfO₂, which should shift nothing, yet its vacuum step lies 0.21 ± 0.05 V from that of the stack with no layer, for an unknown cause. So the zero of these shifts is unsure by about that much, and those from the blank were mostly more negative than the measured ones.", "threshold_shift_of_all_cells_V": {"mean": -0.721, "standard_error": 0.085, "cells": 127, "mean_from_the_stack_with_no_layer": -0.509}, "r2SCAN": {"vacuum_step_hafnia_less_silica_eV": -2.478, "slab_gap_eV": 3.621, "highest_filled_state_shares": {"Si": 0.02, "O": 0.93, "Hf": 0.01, "Li": 0.04}, "lowest_empty_state_shares": {"Si": 0.0, "O": 0.4, "Hf": 0.6, "Li": 0.0}, "threshold_shift_V": 0.07, "largest_force_left_eV_per_angstrom": 0.113, "dopants": {"Li": {"effective_coordination_number": 2.63, "oxygen_bond_angstrom": 1.931, "share_of_its_oxygens_on_Si": 0.89, "share_of_its_oxygens_on_Hf": 0.33}}, "Si_O_Si_bridges": 39, "oxygens_on_one_Si": 18, "O_O_bonds": 0}, "structure_from_the_learned_potentials": {"cell_angstrom": [10.5, 10.5, 27.0], "elements": "Si O O O O O Si O O O O O Si Si O Si O O O Si O O O Si O Si Si Si O O Si Si O Si Si Si O O O Si Si O Si O O Si O O O O O Si O Si O O O O Si O Si O Si O O O O O O O O O O O O O O O Hf Hf O O O O O Hf Hf Hf Hf O O O O O O O Hf O Hf Hf O Hf O Hf Hf O O O O O Hf O O O O O O Hf O O O Hf O O Hf Hf O Hf O O Hf O Hf Hf O Hf O O O O O O Hf Hf Li O O Li Li Li", "tags": "110111110011111110000100100001110110001000001000001010101010001011100111111222121221212111212211212222212221112112122112121111122212212211122211111111", "positions_angstrom": [[9.895, 6.764, 14.856], [10.242, 7.713, 13.652], [5.498, 1.942, 7.812], [5.545, 7.228, 11.676], [9.182, 7.616, 16.077], [2.763, 6.477, 10.786], [2.061, 6.186, 9.404], [1.924, 4.662, 14.033], [8.62, 5.064, 6.713], [3.021, 6.167, 8.019], [2.56, 0.559, 11.997], [9.821, 4.762, 11.099], [5.708, 8.616, 10.902], [6.872, 0.653, 12.142], [2.367, 9.104, 14.109], [7.176, 6.645, 14.619], [4.903, 4.521, 11.772], [2.45, 4.68, 5.81], [6.457, 4.384, 8.042], [3.416, 8.642, 6.274], [3.221, 0.674, 7.452], [8.357, 5.874, 9.185], [1.993, 8.897, 7.07], [6.089, 3.212, 6.99], [8.6, 5.788, 14.563], [8.752, 9.887, 7.335], [2.376, 6.126, 6.504], [6.188, 8.374, 7.825], [5.011, 3.895, 5.987], [3.954, 1.425, 9.916], [0.527, 3.798, 10.558], [3.981, 0.521, 11.299], [9.232, 0.253, 6.035], [8.643, 5.86, 10.78], [7.632, 1.822, 16.936], [0.744, 7.982, 7.596], [3.233, 3.182, 7.805], [9.786, 8.64, 7.507], [0.999, 7.429, 9.102], [7.53, 5.58, 7.829], [8.826, 3.444, 6.614], [0.48, 1.343, 7.653], [0.002, 1.269, 6.093], [3.533, 9.895, 5.243], [1.309, 4.696, 9.444], [3.462, 3.5, 6.206], [7.404, 2.807, 6.143], [4.726, 8.61, 7.207], [8.807, 0.345, 8.654], [3.287, 2.171, 5.299], [7.558, 8.208, 14.172], [3.953, 1.818, 8.354], [2.471, 2.12, 14.248], [2.821, 0.724, 5.846], [1.631, 3.554, 11.774], [9.991, 2.781, 5.686], [6.912, 9.568, 11.468], [9.069, 2.975, 8.156], [5.888, 5.681, 12.129], [6.768, 6.92, 7.407], [9.789, 1.638, 8.713], [0.836, 6.633, 6.666], [1.501, 3.203, 13.409], [7.237, 9.408, 7.161], [4.28, 9.412, 10.979], [10.493, 2.294, 10.069], [8.802, 7.365, 11.339], [3.229, 7.18, 5.593], [1.272, 0.677, 5.332], [7.318, 5.206, 11.481], [5.244, 0.95, 12.236], [6.127, 8.394, 9.395], [1.354, 0.258, 15.845], [9.448, 5.306, 18.023], [8.795, 1.588, 18.122], [10.047, 5.331, 21.707], [1.99, 5.337, 21.747], [7.558, 3.589, 19.939], [2.436, 1.976, 16.384], [0.842, 0.082, 21.327], [6.092, 5.864, 13.75], [10.084, 3.581, 19.75], [1.991, 8.831, 21.747], [6.063, 5.373, 17.784], [4.792, 5.343, 21.688], [10.434, 10.463, 17.512], [3.422, 8.836, 20.212], [10.019, 3.409, 17.527], [8.851, 8.896, 12.666], [0.841, 1.767, 17.765], [4.793, 1.842, 21.69], [0.19, 2.263, 13.49], [10.084, 7.083, 19.751], [4.833, 7.088, 19.73], [1.242, 3.802, 16.546], [6.25, 2.25, 17.714], [8.675, 5.339, 20.235], [0.649, 6.306, 15.854], [8.674, 1.839, 20.234], [0.842, 7.084, 21.329], [7.56, 7.091, 19.939], [6.083, 0.091, 21.322], [4.792, 8.84, 21.686], [1.37, 0.301, 13.569], [0.844, 3.583, 21.329], [2.304, 0.083, 19.929], [4.832, 3.586, 19.734], [1.083, 8.696, 17.404], [9.244, 10.342, 16.015], [3.549, 7.095, 16.02], [6.084, 3.59, 21.322], [3.469, 5.39, 18.027], [3.758, 8.918, 18.013], [7.232, 5.341, 21.751], [3.676, 1.871, 18.064], [2.306, 3.586, 19.932], [10.047, 8.839, 21.706], [7.714, 9.057, 16.244], [7.85, 0.224, 13.353], [1.994, 1.832, 21.746], [3.894, 0.211, 16.087], [6.084, 7.091, 21.319], [8.972, 8.817, 18.128], [8.478, 2.991, 16.213], [2.669, 9.054, 16.058], [5.052, 7.103, 17.541], [10.342, 10.162, 12.504], [3.424, 1.836, 20.215], [7.235, 1.842, 21.757], [7.556, 0.092, 19.94], [2.518, 5.251, 15.849], [7.232, 8.842, 21.752], [3.422, 5.338, 20.214], [5.122, 0.178, 17.64], [2.304, 7.086, 19.927], [8.674, 8.842, 20.233], [6.216, 8.927, 17.656], [7.543, 1.856, 11.372], [3.822, 3.669, 16.017], [4.831, 0.089, 19.733], [10.052, 1.833, 21.703], [10.082, 0.079, 19.748], [10.239, 7.178, 17.696], [4.933, 3.833, 17.701], [9.167, 1.619, 12.591], [6.864, 0.484, 16.335], [6.53, 7.121, 16.029], [6.425, 3.342, 11.139], [2.842, 8.022, 11.806], [3.133, 4.873, 11.665]]}, "structure_after_r2SCAN": {"cell_angstrom": [10.5, 10.5, 27.0], "elements": "Si O O O O O Si O O O O O Si Si O Si O O O Si O O O Si O Si Si Si O O Si Si O Si Si Si O O O Si Si O Si O O Si O O O O O Si O Si O O O O Si O Si O Si O O O O O O O O O O O O O O O Hf Hf O O O O O Hf Hf Hf Hf O O O O O O O Hf O Hf Hf O Hf O Hf Hf O O O O O Hf O O O O O O Hf O O O Hf O O Hf Hf O Hf O O Hf O Hf Hf O Hf O O O O O O Hf Hf Li O O Li Li Li", "tags": "110111110011111110000100100001110110001000001000001010101010001011100111111222121221212111212211212222212221112112122112121111122212212211122211111111", "positions_angstrom": [[9.665, 6.759, 14.808], [10.056, 7.737, 13.643], [5.498, 1.942, 7.812], [5.455, 7.182, 11.603], [8.919, 7.619, 15.998], [2.725, 6.436, 10.775], [2.035, 6.173, 9.382], [1.717, 4.668, 13.994], [8.62, 5.064, 6.713], [3.021, 6.167, 8.019], [2.422, 0.535, 11.918], [9.779, 4.777, 11.102], [5.609, 8.592, 10.876], [6.711, 0.626, 12.187], [2.166, 9.107, 14.033], [6.954, 6.605, 14.536], [4.848, 4.449, 11.617], [2.45, 4.68, 5.81], [6.457, 4.384, 8.042], [3.416, 8.642, 6.274], [3.221, 0.674, 7.452], [8.359, 5.871, 9.175], [1.993, 8.897, 7.07], [6.089, 3.212, 6.99], [8.394, 5.77, 14.488], [8.752, 9.887, 7.335], [2.376, 6.126, 6.504], [6.188, 8.374, 7.825], [5.011, 3.895, 5.987], [3.938, 1.413, 9.915], [0.466, 3.813, 10.526], [3.874, 0.493, 11.279], [9.232, 0.253, 6.035], [8.588, 5.856, 10.77], [7.36, 1.824, 16.834], [0.744, 7.982, 7.596], [3.233, 3.182, 7.805], [9.786, 8.64, 7.507], [0.993, 7.432, 9.104], [7.53, 5.58, 7.829], [8.826, 3.444, 6.614], [0.48, 1.343, 7.653], [0.002, 1.269, 6.093], [3.533, 9.895, 5.243], [1.249, 4.698, 9.405], [3.462, 3.5, 6.206], [7.404, 2.807, 6.143], [4.726, 8.61, 7.207], [8.807, 0.345, 8.654], [3.287, 2.171, 5.299], [7.334, 8.161, 14.069], [3.953, 1.818, 8.354], [2.295, 2.117, 14.183], [2.821, 0.724, 5.846], [1.572, 3.546, 11.731], [9.991, 2.781, 5.686], [6.776, 9.551, 11.498], [9.069, 2.975, 8.156], [5.793, 5.626, 12.027], [6.768, 6.92, 7.407], [9.789, 1.638, 8.713], [0.836, 6.633, 6.666], [1.344, 3.212, 13.346], [7.237, 9.408, 7.161], [4.176, 9.382, 10.95], [10.451, 2.298, 10.078], [8.708, 7.368, 11.315], [3.229, 7.18, 5.593], [1.272, 0.677, 5.332], [7.26, 5.186, 11.446], [5.084, 0.89, 12.292], [6.101, 8.422, 9.39], [1.097, 0.26, 15.76], [9.163, 5.31, 17.944], [8.507, 1.583, 18.03], [9.766, 5.334, 21.619], [1.709, 5.339, 21.658], [7.277, 3.591, 19.85], [2.166, 1.986, 16.316], [0.561, 0.084, 21.238], [5.905, 5.787, 13.66], [9.804, 3.583, 19.661], [1.71, 8.833, 21.658], [5.79, 5.381, 17.72], [4.511, 5.345, 21.6], [10.159, 10.461, 17.423], [3.142, 8.838, 20.123], [9.743, 3.423, 17.433], [8.701, 8.894, 12.617], [0.552, 1.773, 17.676], [4.512, 1.845, 21.601], [0.02, 2.3, 13.414], [9.803, 7.085, 19.662], [4.552, 7.09, 19.641], [0.973, 3.812, 16.483], [5.982, 2.254, 17.626], [8.394, 5.341, 20.146], [0.397, 6.307, 15.823], [8.394, 1.841, 20.145], [0.562, 7.086, 21.24], [7.279, 7.093, 19.85], [5.802, 0.093, 21.233], [4.511, 8.842, 21.597], [1.211, 0.308, 13.474], [0.563, 3.585, 21.24], [2.023, 0.085, 19.84], [4.551, 3.588, 19.645], [0.808, 8.698, 17.324], [8.977, 10.339, 15.929], [3.297, 7.105, 15.956], [5.804, 3.592, 21.233], [3.189, 5.377, 17.953], [3.488, 8.93, 17.936], [6.951, 5.343, 21.663], [3.398, 1.872, 17.988], [2.026, 3.588, 19.843], [9.766, 8.841, 21.617], [7.442, 9.064, 16.098], [7.673, 0.198, 13.409], [1.713, 1.834, 21.658], [3.632, 0.213, 16.013], [5.804, 7.093, 21.23], [8.688, 8.819, 18.039], [8.207, 2.997, 16.12], [2.406, 9.061, 15.986], [4.801, 7.116, 17.444], [10.164, 10.189, 12.442], [3.143, 1.838, 20.126], [6.954, 1.844, 21.668], [7.275, 0.094, 19.851], [2.269, 5.259, 15.806], [6.951, 8.844, 21.664], [3.142, 5.34, 20.125], [4.857, 0.184, 17.55], [2.023, 7.088, 19.838], [8.393, 8.844, 20.144], [5.937, 8.922, 17.52], [7.388, 1.803, 11.383], [3.549, 3.666, 15.956], [4.55, 0.091, 19.644], [9.771, 1.835, 21.614], [9.802, 0.081, 19.659], [9.961, 7.193, 17.621], [4.675, 3.834, 17.616], [8.995, 1.627, 12.562], [6.591, 0.487, 16.247], [6.272, 7.089, 15.924], [6.357, 3.31, 11.028], [2.718, 8.019, 11.725], [3.087, 4.803, 11.567]]}, "run_times": ["melt and quench of 2 cells with the learned potential PET-MAD, 64 runs (150 atoms): 2,123 to 4,184 s each on 4 vCPUs (AMD EPYC, Intel Xeon).", "r²SCAN relaxation, 127 runs (150 atoms): 63 to 584 s each on 16 vCPUs (AMD EPYC, Intel Xeon).", "HSE06 single point, 4 runs (150 atoms): 293 to 664 s each on 16 vCPUs (AMD EPYC)."]}